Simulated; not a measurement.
{"formula": "SnS2", "space_group": "P-3m1", "property": "barrier to an ion's migration", "of": {"ion": "S", "charge": -2, "mechanism": "vacancy", "path": "the easiest"}, "method": {"name": "r²SCAN+rVV10 in a supercell, on paths from nudged elastic bands in the learned potential PET-MAD", "program": "The DFT code, with UPET 0.3.1 and ASE 3.30 for the paths", "known_error": "For doubly charged ions in crystals without moments we have compared only four barriers with measurements, which plain r²SCAN missed by 0.1 to 0.3 eV, three of them too low."}, "notes": ["The barrier is the least energy, above the lowest form of one isolated vacancy, at which the hops that were found join into an endless path. The energy to make the vacancy, its binding to other defects, and zero-point motion are left out.", "The supercell has 54 atoms and repeats every 11.0 Å, with the crystal's lattice held. The vacancy is made by removing S²⁻, against a uniform background charge, so no polaron goes with it.", "The potential's own figures and the size corrections come from structures that the learned potential PET-MAD relaxed and DFT didn't. The potential was trained on r²SCAN, and has no notion of charge.", "Each energy has its own size correction, for the strain between the defect and its periodic copies, which the potential finds in a cell of 324 atoms. By a sum over point charges, the charge's interaction with its copies makes the barrier too high by about 0.9 eV divided by the static permittivity, which wasn't calculated.", "The search follows a limited number of forms and hops, and can miss a lower path.", "Fixed settings of the search for hops, unless a run says otherwise: BFGS relaxes the defect's forms to 0.015 eV/Å or for 150 steps, whichever comes first. Each hop is first relaxed halfway along, in up to 5 of the roomiest ways past the atoms in between. Only hops that may bear on a barrier, and a few more, get a band, by one of those ways. Another way gets one only if its middle lies below that band's top, so a lower way can be missed. A band starts with 5 to 9 images between its ends, and has springs of 1 eV/Å² and the improved tangent. FIRE moves it to 0.3 eV/Å or for 25 steps, and then, with its top image climbing and looser limits for the others, to 0.04 eV/Å or for 80 steps. A band that passes a resting place is split there. A top image that hasn't settled is then moved on its own, by BFGS. A hop is given up if its ends relax to other places, if over 0.12 eV/Å is left on its top image, or if an atom jumps over 2.2 Å between images. In a larger cell BFGS relaxes each form and saddle to 0.01 eV/Å or for 110 steps, with a saddle kept from moving along its band. Any band still running 120 minutes into the search is stopped, and so is any relaxation at 180 minutes.", "Fixed settings of DFT's correction of a hop: it takes up to 10 quasi-Newton steps, which start from the potential's force constants and move no atom over 0.2 Å. They end once the next is predicted to change the energy by under 0.02 eV, or 0.06 after the last that is allowed, and that change is added. A saddle whose first forces reach 0.15 eV/Å (rms) is also tested by a step off it, if any step is left.", "The values leave out spin–orbit coupling.", "The remaining notes are on the crystal's structure and ground state.", "The gap in r²SCAN+rVV10 is typically 20 to 30% too narrow, by our tests."], "caution": "Some of these results are doubtful; see the notes after them.", "structure": {"cell": {"a": 3.661, "c": 5.965}, "sites": [["Sn", "1a", 0, 0, 0], ["S", "2d", "1/3", "2/3", 0.2455]], "relaxed_in": "r²SCAN+rVV10", "starting_structure": "a measured one from the Crystallography Open Database"}, "values": {"barrier_eV": 1.28, "path_crosses_the_crystal": "in the ab plane", "hops_calculated_in_DFT": [{"between": "two S sites", "length_Å": 3.66, "direction": "along a", "saddle_above_the_lowest_form_eV": 1.28}, {"between": "two S sites", "length_Å": 3.61, "saddle_above_the_lowest_form_eV": 1.33}], "neighbours_of_the_moving_ion": {"at_the_limiting_saddle": "1 Sn at 2.38 Å, 2 more Sn at 2.94 Å and 4 S at 3.13 to 3.49 Å", "nearest_other_atom_there": "S at 4.14 Å", "nearest_Sn_there_had_they_not_moved": "2.02 Å", "nearest_Sn_when_it_is_on_its_lattice_site": "3 at 2.57 Å"}, "size_correction_in_the_barrier_eV": -0.11, "by_the_learned_potential_alone": {"barrier_eV": 1.36, "energies_along_the_limiting_hop_without_size_correction_eV": [0.0, 0.24, 0.79, 1.22, 1.46, 1.24, 0.82, 0.25, 0.0], "limiting_hop_bows_by_Å": 0.2}}, "ground_state": {"method": "r²SCAN+rVV10", "program": "dft", "energy_above_hull_meV_per_atom": 0, "magnetic_order": "none"}, "notes_on_the_results": {"notes": ["On the potential's vacancy and saddle, r²SCAN+rVV10 found forces of 0.09 eV/Å (rms). Relaxing them in r²SCAN+rVV10 moved atoms by up to 0.03 Å. That took 1 step for the vacancy and 1 step for the saddle.", "Of 5 candidate hops, the potential has a finished band for 4. With no correction for the cell's size, it has the limiting hop's top at 1.46 eV. The lowest hops that this calculation left to the potential are one of 5.14 Å, with its top at 2.96 eV; one of 5.20 Å, at 3.52 eV. Those with no finished band include one of 3.70 Å, whose roughly relaxed middle lies at 2.66 eV.", "Joining hops into one network in all three directions takes 2.11 eV without a size correction, by a calculation that rests partly on structures which only the potential PET-OMat relaxed.", "To the potential this lattice is squeezed, with a mean pressure of 1.0 GPa, which can shift its own values.", "In the supercell the potential has 1.46 eV for the saddle that limits its own easiest path, and on the same structures, with no atom moved, a second potential, PET-OMat, has 1.18 eV."]}, "run_times": {"this_property": ["The learned potential PET-MAD, relaxations and nudged elastic bands for a vacancy's hops, then single points of the smaller cell in PET-OMat (53 atoms, at least 4 paths, minima and saddles relaxed again with 323 atoms): 12 min on 16 vCPUs (AMD EPYC).", "The learned potential PET-MAD, finite-difference Hessian to precondition DFT's steps, 3 runs (53 atoms): 24 to 31 s each on 4 vCPUs (Intel Xeon), summing to 84 s.", "r²SCAN+rVV10 single point, 6 runs (53 atoms, 1 k-point, charged cell): 17 to 29 s each on 4 vCPUs (AMD EPYC), summing to 2.2 min.", "Together these used 3.4 vCPU-hours."]}}